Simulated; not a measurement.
{"title": "The resistivity that dilute Cl adds to CoSi", "method": "Plane-wave PAW DFT in our DFT code, at 570 eV with a Fermi–Dirac smearing of 0.1 eV. In a small cell of 64 sites, r²SCAN relaxed each defect from one or more shaken starts with no symmetry, and the lowest end was searched for lower electronic and magnetic states in each functional but LAK, which is run without spin, and only where r²SCAN finds no moment. A moment that gains under 0.01 eV is dropped. That form, and up to two within 0.2 eV of it, were then relaxed with their symmetry held in a large cell of 216 sites at the crystal's own lattice, which chose between them. The resistivity is that of a lone defect in the infinite metal, to all orders in the large cell's self-consistent potential (on 5×5×5 k-points), and is averaged over its equivalent sites and orientations. One at.% is one defect for each 100 of the crystal's atoms. The final runs, which give the resistivities, moments and energies (but for those of the next lowest ends), have a smearing of 0.03 eV instead, unless a doubt says otherwise. They start from the structures and moments that were found with 0.1 eV, and have no spin where there were no moments. PBEsol, RPBE and LAK take the same structure, scaled to their own volume of the crystal. It's the cold, dilute limit, with no phonons, clusters or Kondo effect, and with no spin–orbit coupling unless that is named.", "our tests": "In our r²SCAN tests on about ten symmetric defects in six good metals, a denser mesh or a smearing of 0.04 eV changed the resistivity by at most 2%, and a cell of half the size by at most 4% (or 5% for one very weak scatterer). On 28 impurities' places, about twice as many fresh starts of the same kinds found nothing lower by more than about 0.01 eV, but other kinds of start often did. The functionals' spread is no bound on the error. In the cases that have a smearing of 0.03 eV and a denser mesh, one or three fewer divisions changed about 1,000 resistivities with no moment by a median 0.1%, and none by over 10%. Of those with a moment, they changed 2 of 164 in compounds by over 10%, and 8 of 57 in elements. In nonmagnetic hosts they changed the cells' moments by a median 6%, and about one in six by over 20%. The lab check had a smearing of 0.1 eV. Every guest between the sites also had a separate search, which began with it in a host atom's place. That found a lower form for about one in twelve, all in compounds, and their records give that form or tell of it. About half of all the guests between the sites also had a wider search in VASP, which led to a form lower than ours for about 4% of them, so some of the rest probably have one too. Where H, B, C, N, O, F, P, S, Cl or Ar stands for a host atom, it was also searched from farther off that site. That found a lower form or pair at about one site in five, as their records say. Other guests had that search only in a few roomy hosts. About 600 of the searched sites also had a wider search in VASP, which led to a still lower form or pair at about 4% of them, so some of the rest probably have one too.", "lab check": "This method passed its lab check on elemental metals. The main method differed from the measured residual resistivities of 67 solutes and vacancies, in 12 elemental metals, by 30% on average, where our limit for passing is 35%. The 6 vacancies were off by a factor of 1.6 on average (5 too high), and the 12 solutes in cobalt by a factor of 1.6 on average (11 too low). The worst was a magnetic solute, too low by a factor of 4.9 in r²SCAN, but within a quarter in three other functionals. The main method differed from 6 less certain values, among them Ru's only two, by a factor of 2.3 on average. We found no measurement for Rh, Ir or a compound.", "host": {"formula": "CoSi", "structure": "B20", "space group": "P2_13 (198)", "a, b and c in r²SCAN, Å": [4.383, 4.383, 4.383]}, "defects": [{"defect": "Cl between the sites", "the added resistivity in the dilute limit, in µΩ·cm per at.%, as a mean over directions": {"r²SCAN": 1650.0, "PBEsol": 1370.0, "RPBE": 1340.0, "LAK": 1970.0}, "the methods' range, as % of their mean": 40, "that resistivity from the small cell, in r²SCAN": {"relaxed": 2300.0}, "the relaxed defect, in r²SCAN": {"nearest atoms' distances from it, Å (and those of their sites in the perfect crystal)": ["1 Co at 1.94 (1.54)", "1 Co at 1.98 (1.56)", "1 Si at 2.06 (1.32)", "1 Si at 2.08 (1.69)"], "largest move of a host atom, Å": 0.75, "swelling of the crystal at a fixed number of sites, Å³, from the stress": 25.2, "Bader charge, e": -1.1, "host atoms' median Bader charges, e": {"Co": -0.54, "Si": 0.53}}, "search": {"starts": 4, "of which ended in this form": 2, "next lowest ends, in r²SCAN": [{"eV higher, in the small cell": 0.47, "nearest atoms": {"Co": 3, "Si": 4}, "shortest distance, Å": 1.99}, {"eV higher, in the small cell": 0.81, "nearest atoms": {"Co": 1, "Si": 3}, "shortest distance, Å": 1.9}]}, "doubts": ["Some of these results are doubtful; see the notes after them."], "notes_on_the_results": {"doubts": ["Defects add very much in this crystal, as they do in semimetals. The value is only the slope at vanishing concentration, with the pure, cold crystal's Fermi level. A whole at.% would shift and blur the bands, and may add far less, as it may at room temperature.", "The small cell's value is 39% higher, so the large one's may not have converged.", "A host atom has moved 0.75 Å from its site, so the name says only how the defect began, and the method is less reliable for it.", "Its r²SCAN energy of formation is about 0.4 eV lower than in the small cell, and so may not have converged.", "In r²SCAN, PBEsol, RPBE and LAK the program warns that the defect's disturbance fills the supercell."]}}, {"defect": "Cl bound to a vacancy on the Co site", "the added resistivity in the dilute limit, in µΩ·cm per at.%, as a mean over directions": {"r²SCAN": 2470.0, "PBEsol": 1980.0, "RPBE": 1930.0, "LAK": 3130.0}, "the methods' range, as % of their mean": 50, "that resistivity from the small cell, in r²SCAN": {"relaxed": 2510.0, "with the host's atoms left on their sites": 1980.0}, "the relaxed defect, in r²SCAN": {"nearest atoms' distances from it, Å (and those of their sites in the perfect crystal)": ["1 Co at 2.16 (2.15)", "1 Si at 2.16 (1.75)", "1 Si at 2.29 (2.01)", "1 Si at 2.52 (2.39)", "1 Si at 2.54 (2.32)", "1 Si at 2.56 (2.41)", "1 Co at 2.67 (2.60)"], "largest move of a host atom, Å": 0.41, "distance from the site's middle, Å": 0.73, "swelling of the crystal at a fixed number of sites, Å³, from the stress": 11.9, "Bader charge, e": -1.0, "host atoms' median Bader charges, e": {"Co": -0.53, "Si": 0.53}}, "search": {"starts": 2, "of which ended in this form": 2}, "doubts": ["Some of these results are doubtful; see the notes after them."], "notes_on_the_results": {"doubts": ["Defects add very much in this crystal, as they do in semimetals. The value is only the slope at vanishing concentration, with the pure, cold crystal's Fermi level. A whole at.% would shift and blur the bands, and may add far less, as it may at room temperature.", "Its r²SCAN energy of formation is about 0.3 eV lower than in the small cell, and so may not have converged.", "In r²SCAN, PBEsol, RPBE and LAK the program warns that the defect's disturbance fills the supercell."]}}, {"defect": "Cl on the Si site", "the added resistivity in the dilute limit, in µΩ·cm per at.%, as a mean over directions": {"r²SCAN": 699.0, "PBEsol": 527.0, "RPBE": 498.0, "LAK": 841.0}, "the methods' range, as % of their mean": 53, "that resistivity from the small cell, in r²SCAN": {"relaxed": 529.0, "with the host's atoms left on their sites": 573.0}, "the relaxed defect, in r²SCAN": {"nearest atoms' distances from it, Å (and those of their sites in the perfect crystal)": ["3 Co at 2.16 (2.11)", "3 Co at 2.56 (2.51)", "1 Co at 2.69 (2.58)"], "largest move of a host atom, Å": 0.11, "distance from the site's middle, Å": 0.28, "swelling of the crystal at a fixed number of sites, Å³, from the stress": 6.9, "Bader charge, e": -0.56, "host atoms' median Bader charges, e": {"Co": -0.52, "Si": 0.52}}, "search": {"starts": 2, "of which ended in this form": 2}, "doubts": ["Some of these results are doubtful; see the notes after them."], "notes_on_the_results": {"doubts": ["Defects add very much in this crystal, as they do in semimetals. The value is only the slope at vanishing concentration, with the pure, cold crystal's Fermi level. A whole at.% would shift and blur the bands, and may add far less, as it may at room temperature.", "The small cell's value is 24% lower, so the large one's may not have converged.", "In r²SCAN, PBEsol, RPBE and LAK the program warns that the defect's disturbance fills the supercell."]}}], "where it sits": {"about": "Each place's energy over the lowest one's, in eV, with any host atom that it replaces returned to the crystal. Vibrations are left out, and this doesn't say how much dissolves. The energies depend on the host's chemical potentials, and are given at the two outer bounds, where one of its own point defects costs nothing. A compound that forms a second phase first can stop an eV or more short of either. A functional is left out if those defects lack it, or if in it they would form by themselves. A place that is lowest at both bounds is lowest at any composition, and otherwise these don't settle it.", "at the bound that is rich in Co": {"between the sites": {"r²SCAN": 5.39, "PBEsol": 5.61, "RPBE": 5.1}, "bound to a vacancy on the Co site": {"r²SCAN": 3.5, "PBEsol": 3.96, "RPBE": 3.46}, "on the Si site": {"r²SCAN": 0.0, "PBEsol": 0.0, "RPBE": 0.0}}, "at the bound that is rich in Si": {"between the sites": {"r²SCAN": 3.77, "PBEsol": 3.65, "RPBE": 3.41}, "bound to a vacancy on the Co site": {"r²SCAN": 0.25, "PBEsol": 0.0, "RPBE": 0.08}, "on the Si site": {"r²SCAN": 0.0, "PBEsol": 0.04, "RPBE": 0.0}}, "halfway between those": {"between the sites": {"r²SCAN": 4.58, "PBEsol": 4.6, "RPBE": 4.26}, "bound to a vacancy on the Co site": {"r²SCAN": 1.88, "PBEsol": 1.96, "RPBE": 1.77}, "on the Si site": {"r²SCAN": 0.0, "PBEsol": 0.0, "RPBE": 0.0}}}, "series": ["The resistivity of Cl between the sites in conductors for wiring (those whose own defects typically add over 60 µΩ·cm per at.%)", "The resistivity of foreign atoms between the sites of CoSi", "The resistivity of Cl in place of an atom in conductors for wiring (those whose own defects typically add over 60 µΩ·cm per at.%)", "The resistivity of foreign atoms on the Co site of CoSi", "The resistivity of foreign atoms on the Si site of CoSi"], "structures, in r²SCAN": {"crystal": {"primitive vectors, Å": [[4.3829, 0.0, 0.0], [0.0, 4.3829, 0.0], [0.0, 0.0, 4.3829]], "atoms, Å": ["Co 0.6382 0.6382 0.6382", "Co 1.5533 3.7447 2.8296", "Co 3.7447 2.8296 1.5533", "Co 2.8296 1.5533 3.7447", "Si 3.6974 3.6974 3.6974", "Si 2.877 0.6855 1.5059", "Si 0.6855 1.5059 2.877", "Si 1.5059 2.877 0.6855"], "supercell, in primitive vectors": [[3, 0, 0], [0, 3, 0], [0, 0, 3]]}, "Cl between the sites": {"place in the crystal, Å": [0.919, 3.711, -0.156], "nearest atoms, from there": ["Cl 0 0 0", "Co 0.909 0.054 -1.716", "Co -0.283 1.711 0.953", "Si 0.766 -1.302 1.404", "Si -2.041 -0.021 -0.42", "Co -1.702 -0.925 1.837", "Si -0.192 2.26 -1.421", "Si -0.236 -2.312 -1.402", "Si 2.856 -0.051 -0.569", "Si 1.964 1.434 1.707", "Co 1.943 -2.216 -0.498", "Co 1.927 2.269 -0.502", "Co 0.607 0.111 3.069", "Co -1.563 -0.885 -2.65", "Co -0.286 -3.135 0.816", "Si -2.456 1.387 1.714", "Co -2.448 2.213 -0.488", "Co -2.51 -2.194 -0.492", "Co 2.858 -0.855 1.709", "Si 2.056 1.447 -2.821", "Si 0.565 -0.875 -3.653", "Si 0.658 3.688 0.849", "Co -0.288 1.329 -3.607", "Si -2.41 1.347 -2.708", "Si -0.245 2.279 3.143", "Si -0.384 -2.282 3.162", "Si -3.882 -0.894 0.902"]}, "Cl bound to a vacancy on the Co site": {"place in the crystal, Å": [0.638, 0.638, 0.638], "nearest atoms, from there": ["Cl 0.094 0.679 0.237", "Si -1.304 -1.285 -1.306", "Si 0.828 -2.149 0.018", "Si 0.031 0.818 -2.283", "Si -2.304 -0.013 0.829", "Si 2.433 0.016 0.962", "Co -1.281 -2.151 0.892", "Si 0.046 0.96 2.51", "Co 0.899 -1.276 -2.191", "Co -1.342 2.15 0.917", "Co 0.947 -1.29 2.22", "Co -2.24 0.911 -1.322", "Co 2.26 0.896 -1.304", "Si 1.112 2.564 0.004", "Si -1.305 -1.309 3.029", "Si 3.04 -1.321 -1.311", "Si -1.347 3.07 -1.338", "Co 0.903 3.074 -2.194", "Co -2.196 0.892 3.1", "Co 3.106 -2.201 0.919", "Co 2.216 0.912 3.121", "Co 3.134 2.218 0.911", "Co 0.908 3.135 2.227", "Si 0.034 -3.524 -2.148", "Si -2.16 0.03 -3.545", "Si -3.551 -2.16 0.032", "Si 0.049 -3.501 2.241"]}, "Cl on the Si site": {"place in the crystal, Å": [3.697, 3.697, 3.697], "nearest atoms, from there": ["Cl -0.164 -0.164 -0.164", "Co -2.182 0.027 -0.902", "Co 0.027 -0.902 -2.182", "Co -0.902 -2.182 0.027", "Co 1.387 1.387 1.387", "Co 0.043 -0.871 2.29", "Co -0.871 2.29 0.043", "Co 2.29 0.043 -0.871", "Si -0.794 1.388 2.208", "Si 2.208 -0.794 1.388", "Si 1.388 2.208 -0.794", "Si -2.262 -0.863 1.43", "Si -0.863 1.43 -2.262", "Si 1.43 -2.262 -0.863", "Co -3.058 1.304 1.324", "Co 1.324 -3.058 1.304", "Co 1.304 1.324 -3.058", "Si -0.816 -3.015 2.198", "Si -3.015 2.198 -0.816", "Si 2.198 -0.816 -3.015", "Si -0.827 -3.053 -2.227", "Si -3.053 -2.227 -0.827", "Si -2.227 -0.827 -3.053", "Co -2.146 0.046 3.524", "Co 0.046 3.524 -2.146", "Co 3.524 -2.146 0.046"]}}, "run_times": ["r²SCAN relaxation of the perfect crystal in our DFT code (8 atoms): 13 s on 8 vCPUs (AMD EPYC).", "r²SCAN relaxations from several starts, without symmetry, in our DFT code, 3 runs (64 to 65 atoms): 672 to 1,497 s each on 16 vCPUs (AMD EPYC).", "r²SCAN search for lower electronic states in our DFT code, 3 runs (64 to 65 atoms): 661 to 2,356 s each on 16 vCPUs (AMD EPYC, Intel Xeon).", "PBEsol stresses of the perfect crystal, for its volume, in our DFT code (8 atoms): 18 s on 8 vCPUs (AMD EPYC).", "PBEsol search for lower electronic states in our DFT code, 3 runs (64 to 65 atoms): 214 to 418 s each on 16 vCPUs (AMD EPYC).", "RPBE stresses of the perfect crystal, for its volume, in our DFT code (8 atoms): 19 s on 8 vCPUs (AMD EPYC).", "RPBE search for lower electronic states in our DFT code, 3 runs (64 to 65 atoms): 244 to 561 s each on 16 vCPUs (AMD EPYC).", "r²SCAN relaxation in our DFT code, 3 runs (216 to 217 atoms): 402 to 1,126 s each on 16 vCPUs (AMD EPYC).", "r²SCAN residual resistivity in our DFT code, 11 runs (64 to 217 atoms): 17 to 121 s each on one H100.", "r²SCAN single point on the perfect supercell in our DFT code, 2 runs (64 to 216 atoms): 18 to 170 s each on 16 vCPUs (Intel Xeon).", "r²SCAN single point on the perfect supercell in our DFT code (216 atoms): 10 s on one H100.", "PBEsol residual resistivity in our DFT code, 6 runs (216 to 217 atoms): 28 to 98 s each on one H100.", "PBEsol single point on the perfect supercell in our DFT code (216 atoms): 205 s on 16 vCPUs (Intel Xeon).", "PBEsol single point on the perfect supercell in our DFT code (216 atoms): 46 s on one H100.", "RPBE residual resistivity in our DFT code, 6 runs (216 to 217 atoms): 30 to 97 s each on one H100.", "RPBE single point on the perfect supercell in our DFT code (216 atoms): 93 s on 16 vCPUs (Intel Xeon).", "RPBE single point on the perfect supercell in our DFT code (216 atoms): 13 s on one H100.", "LAK stresses of the perfect crystal, for its volume, in our DFT code (8 atoms): 24 s on 8 vCPUs (AMD EPYC).", "LAK residual resistivity in our DFT code, 6 runs (216 to 217 atoms): 64 to 106 s each on one H100.", "r²SCAN stresses of the perfect crystal, for its volume, in our DFT code (8 atoms): 35 s on 8 vCPUs (AMD EPYC)."]}